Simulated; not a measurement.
{"formula": "GdRh2In", "space_group": "P4/mmm", "property": "orbital make-up of the electronic states", "method": {"name": "r²SCAN, with Löwdin's projections of the states", "program": "our DFT code", "known_error": "In our tests on 61 crystals, our DFT code and VASP agreed within 0.05 eV on a centre and 1 point on a share nine times in ten, but another choice of orbitals often changes a share by 10 to 60% of itself, and typically moves a centre by 0.1 eV, or by 0.3 for an early metal's d and 0.7 for a metal's p."}, "notes": ["Our DFT code projects the states on free atoms' orbitals, made orthogonal by Löwdin's method, and our own script averages over energy, so counts and shares are approximate.", "A shell's centre is the mean energy of the middle 80% of its filled states, over all its element's atoms, and its marks are the means around their 10% and 90% points. Its count includes its share of the bonds, so a formally empty shell has one too.", "r²SCAN puts Gd's filled 4f states about 3 eV too high, and its empty ones too low.", "Energies are from the Fermi level, and states are counted down to −12 eV, or −17 for Gd 5d, In 5s and In 5p. A shell may have gaps between its marks, so its centre is a mean and needn't be a level. Weight in a distant band can pull a mark far out, and the centre too.", "Densities of states are of both spins, and are converged to about 5%, except beside narrow peaks and in dips. Those at the Fermi level are averaged over about 0.1 eV, so beside a steep edge they take in its tail.", "The rest of the states lies in shells that aren't named, such as most elements' outer s, or in no orbital, as between the atoms. Most metals' empty p shells aren't projected on, so their neighbours' counts and shares take in part of that weight.", "The d shell of Gd is wide enough to take in part of the neighbours' states, so its weight in the filled states and at the Fermi level can be too high.", "These states are calculated without spin–orbit coupling, which would split Gd 4f and In 5p.", "The remaining notes are on the crystal's structure and ground state.", "r²SCAN can choose the wrong magnetic order in a metal."], "caution": "The crystal's structure or ground state is in some doubt; see the notes after the results.", "values": {"filled_shells": {"Gd 5d": {"electrons_per_atom": 2.1, "centre_eV": -3.2, "lower_mark_eV": -5.6, "upper_mark_eV": -1.3}, "Gd 4f": {"electrons_per_atom": 7.1, "centre_eV": -4.76, "lower_mark_eV": -4.9, "upper_mark_eV": -4.5}, "Rh 4d": {"electrons_per_atom": 8.4, "centre_eV": -2.54, "lower_mark_eV": -4.0, "upper_mark_eV": -1.4}, "In 5s": {"electrons_per_atom": 1.0, "centre_eV": -6.71, "lower_mark_eV": -7.9, "upper_mark_eV": -3.8}, "In 5p": {"electrons_per_atom": 2.1, "centre_eV": -3.2, "lower_mark_eV": -5.3, "upper_mark_eV": -0.9}}, "states_at_the_fermi_level_per_eV_per_atom": 0.18, "mean_states_per_eV_per_atom_in_ranges_from_the_fermi_level": {"−1.5 to 0 eV": 0.48, "−0.3 to 0 eV": 0.14, "0 to 0.3 eV": 0.24, "0 to 1.5 eV": 0.51}, "shares_at_the_fermi_level_percent": {"Rh 4d": 37, "In 5p": 28, "Gd 5d": 12, "In 5s": 11, "Gd 4f": 1, "the rest": 11}, "states_at_the_fermi_level_per_eV_per_atom_of_its_element": {"Gd 5d": 0.085, "Gd 4f": 0.009, "Rh 4d": 0.13, "In 5s": 0.075, "In 5p": 0.2}}, "structure": {"cell": {"a": 4.517, "c": 3.553}, "sites": [["Gd", "1a", 0, 0, 0], ["Rh", "2e", 0, 0.5, 0.5], ["In", "1c", 0.5, 0.5, 0]], "relaxed_in": "r²SCAN", "starting_structure": "a calculated one from the Open Quantum Materials Database"}, "ground_state": {"method": "r²SCAN", "program": "our DFT code", "energy_above_hull_meV_per_atom": 0, "magnetic_order": "ferromagnetic", "kind_of_order_is_decided_in_this_method": false}, "notes_on_the_results": {"notes": ["Within 1.5 eV of the Fermi level the density of states, per eV and atom and averaged over about 0.1 eV, is highest (1.53) at the lower end of that range. Within 1.5 eV of the Fermi level it is lowest (0.13) at −0.25 eV.", "The remaining notes are on the crystal's structure and ground state.", "The magnetic order is undecided, since the lowest states are too close to rank with confidence."]}, "run_times": {"this_property": ["Our DFT code, r²SCAN single point with density of states (4 atoms, 640 k-points, 4,275-point k-mesh for the density of states, spin-polarised): 40 s on 16 vCPUs (Intel Xeon)."]}}